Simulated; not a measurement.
{"formula": "Sc2AlCrO6", "space_group": "R3", "property": "relaxed structure and formation energy", "method": {"name": "r²SCAN+U (U = 1 eV on Cr)", "program": "dft", "known_error": "On oxides and halides with a U in our tests, it missed measured formation enthalpies by 0.03 eV per atom and volumes by 1% on average. Its competing phases and elements may have used one too. Put on one zero, their energies agreed within 0.13 meV per atom in nine of ten, but about one magnetic run in fifty ended in another state."}, "notes": ["A learned potential took the relaxation's first steps, and DFT finished it. No distortion of lower symmetry was looked for, except any that an order of spins or orbitals brings, so the crystal may be unstable against one.", "The hull is built from a list of measured and predicted phases of these elements, in the same method. Most of those were relaxed by a learned potential and then loosely by DFT, which in a few left the potential's cell as it was.", "The energies of the metals with a U, and of O₂, F₂ and Cl₂, each have a shift that is fitted to measured formation enthalpies.", "A label such as Sc1 counts that element's sites, in the structure's order.", "The formation energy is relative to hcp Sc (ferromagnetic in r²SCAN, unlike the real metal; the moments lower that metal by about 40 meV per Sc atom), fcc Al, Cr's fitted energy and O₂'s fitted energy.", "Our list of phases has no other structure of this formula, so none was compared.", "Its gap is called direct or indirect in the zone of the magnetic cell, which is twice as large as the crystal's primitive cell and folds its bands.", "In our tests on oxides, the gap in r²SCAN with a U missed measured ones by 0.5 eV on average, and was about as often too wide as too narrow.", "r²SCAN+U can choose the wrong magnetic order, or give one to a crystal that really has none."], "values": {"formation_energy_eV_per_atom": -3.369, "energy_above_hull_meV_per_atom": 52, "band_gap_eV": 3.73, "gap_is_direct": true, "least_direct_gap_eV": 3.73, "density_g_per_cm3": 4.32, "volume_Å3_per_atom": 10.17, "magnetic_order": "antiferromagnetic", "kind_of_order_is_decided_in_this_method": true, "net_moment_μB_per_formula_unit": 0.0, "dimensions_of_bonding": 3, "is_polar": true, "nearest_neighbours_Å": {"Al–O": 1.88, "Cr–O": 1.97, "Sc–O": 2.05}, "neighbours": {"Sc1": "6 O (3 at 2.07 and 3 at 2.18 Å) [ScO₆ octahedron, angles 73 to 109°]", "Sc2": "6 O (3 at 2.05 and 3 at 2.21 Å) [ScO₆ octahedron, angles 76 to 111°]", "Al": "6 O (3 at 1.88 and 3 at 1.97 Å) [AlO₆ octahedron, angles 82 to 98°]", "Cr": "6 O (3 at 1.97 and 3 at 2.03 Å) [CrO₆ octahedron, angles 84 to 97°]", "O1": "1 Al at 1.88 Å, 1 Cr at 2.03 Å and 2 Sc at 2.07 and 2.21 Å", "O2": "1 Al at 1.97 Å, 1 Cr at 1.97 Å and 2 Sc at 2.05 and 2.18 Å"}, "shortest_distances_of_other_pairs_Å": {"Sc–Cr": 2.85, "Sc–Al": 2.86, "Al–Cr": 3.69, "Sc–Sc": 3.7}, "lowest_mixture_of_other_formulas": [{"formula": "Sc3CrO6", "space_group": "R-3", "share_of_atoms": 0.667, "formation_energy_eV_per_atom": -3.561, "structure_is_from": "Alexandria"}, {"formula": "Al2O3", "space_group": "R-3c", "share_of_atoms": 0.25, "formation_energy_eV_per_atom": -3.397, "structure_is_from": "the Materials Project"}, {"formula": "Cr2O3", "space_group": "R-3c", "share_of_atoms": 0.083, "formation_energy_eV_per_atom": -2.375, "structure_is_from": "the Materials Project"}], "energy_above_that_mixture_meV_per_atom": 52}, "structure": {"cell": {"a": 5.119, "c": 13.447}, "sites": [["Sc", "3a", 0, 0, 0], ["Sc", "3a", 0, 0, 0.4986], ["Al", "3a", 0, 0, 0.2126], ["Cr", "3a", 0, 0, 0.7104], ["O", "9b", 0.0508, 0.3423, 0.281], ["O", "9b", 0.0583, 0.6999, 0.7842]], "relaxed_in": "r²SCAN+U (U = 1 eV on Cr)", "before_relaxation": {"source": "a calculated one from the Alexandria database", "space_group": "R3", "cell": {"a": 5.173, "c": 13.642}, "sites": [["Sc", "3a", 0, 0, 0], ["Sc", "3a", 0, 0, 0.4986], ["Al", "3a", 0, 0, 0.212], ["Cr", "3a", 0, 0, 0.7099], ["O", "9b", 0.0481, 0.3421, 0.2798], ["O", "9b", 0.0567, 0.6961, 0.7834]]}}, "notes_on_the_results": {"notes": ["The lowest orders that were compared lie within 1 meV per magnetic atom of each other, so in this method the crystal would order only below about 10 K, if at all, unless other pairs of spins couple more strongly.", "Through its 6 O, Sc1 shares a face with 1 Al, edges with 3 Cr, and corners with 6 Sc (Sc–O–Sc 121 to 122°) and 3 Al. Through its 6 O, Sc2 shares a face with 1 Cr, edges with 3 Al, and corners with 6 Sc (Sc–O–Sc 121 to 122°) and 3 Cr. Through its 6 O, Al shares a face with 1 Sc, edges with 3 Sc, and corners with 3 Sc and 6 Cr. Through its 6 O, Cr shares a face with 1 Sc, edges with 3 Sc, and corners with 3 Sc and 6 Al.", "Occupations of the d shells' natural orbitals, out of 1 for each spin, with U = 1 eV on Cr: Cr, majority 0.98 × 3, 0.30 × 2 and minority 0.24 × 2, 0.10, 0.09 × 2."]}, "run_times": {"relaxation_and_ground_state": ["The learned potential PET-OMat, first guess at the structure, which DFT may not use (10 atoms): 12 s on 4 vCPUs (Intel Xeon).", "r²SCAN+U single point, 6 runs: from 7 s (10 atoms, 98 k-points, light settings) to 13 s (20 atoms, 49 k-points, spin-polarised, light settings) on 4 vCPUs (AMD EPYC), summing to 55 s.", "r²SCAN+U single point, 5 runs (spin-polarised): from 6 s (10 atoms, 432 k-points) to 18 s (20 atoms, 256 k-points) on 16 vCPUs (AMD EPYC), summing to 61 s.", "r²SCAN+U relaxation (10 atoms, 98 k-points, spin-polarised, 6 steps): 10 s on 16 vCPUs (AMD EPYC).", "r²SCAN+U single point with band energies, 2 runs (20 atoms, 256 k-points, spin-polarised): 24 s (bands at 14 k-points) and 28 s (bands at 46 k-points) on 16 vCPUs (AMD EPYC).", "Together these used 37 vCPU-minutes."]}}